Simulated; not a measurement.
{"formula": "Sc2HfP2", "space_group": "P4/mbm", "property": "magnetic moments under pressure", "method": {"name": "r²SCAN, from cells of slightly less and more volume with the shape and atoms relaxed, at 0 K", "program": "dft", "known_error": "In our tests of r²SCAN on three strongly magnetic metals, the net moment's fall with pressure was within 12% of the measured one in two of them, but three times too small in YFe₂, and in 29 crystals whose d ln m/d ln V was 1 or more, another meta-GGA found no magnetic order in half, and typically differed by a factor of two in the rest."}, "notes": ["The values leave out spin–orbit coupling."], "caution": "The crystal's structure or ground state is in some doubt; see the notes after the results.", "values": {"log_moment_slope_with_log_volume": 2.56, "hydrostatic_bulk_modulus_GPa": 114}, "structure": {"cell": {"a": 7.012, "c": 3.634}, "sites": [["Sc", "4g", 0.155, 0.655, 0], ["Hf", "2b", 0, 0, 0.5], ["P", "4h", 0.3493, 0.8493, 0.5]], "relaxed_in": "r²SCAN", "starting_structure": "a calculated one from the Alexandria database"}, "ground_state": {"method": "r²SCAN", "program": "dft", "energy_above_hull_meV_per_atom": 79, "magnetic_order": "antiferromagnetic"}, "notes_on_the_results": {"notes": ["With 2% less and more volume (steps of 0.02 in ln V), and the shape and atoms relaxed, in the same magnetic order, the pressure changes by +2.37 and −2.19 GPa, which is a bulk modulus of 114 GPa. Each 1% of volume changes a by 0.31% and c by 0.38%.", "The integral of the spin density's size, which is 0.15 μB per atom, changes by −5.12% when squeezed and by +5.11% when stretched, so d ln m/d ln V is 2.56.", "The remaining notes are on the crystal's structure and ground state.", "Only some starts reach its moments, and DFT often gives such a metal moments that the real one lacks, so this one's may not be real."]}, "run_times": {"this_property": ["r²SCAN relaxation in a fixed cell, 5 runs (10 atoms, 504 k-points, spin-polarised): from 19 s (2 steps) to 34 s (3 steps) on 16 vCPUs (AMD EPYC), summing to 2.1 min."]}}